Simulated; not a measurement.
{"formula": "CsFe(SO4)2", "space_group": "P-3", "property": "band gap", "method": {"name": "HSE06, without phonons or spin–orbit coupling", "program": "dft", "known_error": "In our tests on 44 magnetic insulators of 3d metals, HSE06 missed the measured gap, mostly an edge of absorption, by 0.7 eV on average, and was usually too wide."}, "notes": ["Whether the gap is direct is judged in the zone of the magnetic cell, which is twice as large as the crystal's primitive cell and folds its bands.", "Excitations within a partly filled d shell can absorb light far below this gap.", "The remaining notes are on the crystal's structure and ground state.", "r²SCAN+U can choose the wrong magnetic order, or give one to a crystal that really has none."], "structure": {"cell": {"a": 4.914, "c": 8.817}, "sites": [["Cs", "1a", 0, 0, 0], ["Fe", "1b", 0, 0, 0.5], ["S", "2d", "1/3", "2/3", 0.3095], ["O", "2d", "1/3", "2/3", 0.1446], ["O", "6g", 0.0753, 0.3609, 0.3661]], "relaxed_in": "r²SCAN+U (U = 2.5 eV on Fe)", "starting_structure": "a calculated one from the Materials Project"}, "values": {"band_gap_eV": 3.72, "gap_type": "direct", "least_direct_gap_eV": 3.72, "sizes_of_the_largest_moments_within_atomic_spheres_μB": {"Fe": 4.12}}, "ground_state": {"method": "r²SCAN+U", "program": "dft", "energy_above_hull_meV_per_atom": 0, "band_gap_eV": 2.6, "magnetic_order": "antiferromagnetic"}, "run_times": {"this_property": ["HSE06 single point with band energies (24 atoms, 30 k-points, bands at 8 k-points, spin-polarised): 66 s on 16 vCPUs (AMD EPYC)."]}}